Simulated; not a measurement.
{"formula": "Al2CS", "space_group": "P-4m2", "property": "point defect", "of": {"defect": "interstitial H"}, "method": {"name": "HSE06 supercell at one k-point, with the atoms held where r²SCAN left them after a search in PBEsol, and corrected for its size", "program": "VASP 6.6.1, with our DFT code for the band gap and the permittivities, and pydefect 0.10.1 for the correction", "known_error": "Hydrogen's levels were 0.09 eV from measured ones on average in eight semiconductors."}, "notes": ["Charges from +1 to −1 were calculated, in a supercell of 64 atoms whose images lie 10.3 Å apart. There, at one mean-value k-point, away from Γ, VASP relaxed eleven defect structures with PBEsol, and then, with r²SCAN, the best at each charge that the defect held. A relaxation stops, often at its first step in the second functional, once it is predicted to gain under 4 meV more in the first or 8 meV in the second, and that gain is counted. One that runs out of steps may have up to 50 meV left. The size correction (after Kumagai and Oba) uses a static permittivity of 9.4 to 11.0 by axis.", "Only its likeliest places were calculated, so a lower one may have been missed. Only the nearest neighbours are listed, so longer bonds may be left out.", "A shallow level's depth isn't the hybrid's own, since the model takes its mass and permittivity from the study in r²SCAN."], "caution": "Some of these results are doubtful; see the notes after them.", "structure": {"cell": {"a": 3.443, "c": 5.131}, "sites": [["Al", "2g", 0, 0.5, 0.1885], ["C", "1a", 0, 0, 0], ["S", "1c", 0.5, 0.5, 0.5]], "relaxed_in": "r²SCAN", "starting_structure": "a calculated one from the Open Quantum Materials Database"}, "values": {"host_band_gap_eV": 1.19, "stable_charges": [1, 0], "transition_levels": [{"charges": "+1/0", "above_valence_band_eV": 1.15, "below_conduction_band_eV": 0.04, "kind": "shallow donor"}]}, "ground_state": {"method": "r²SCAN", "program": "our DFT code", "energy_above_hull_meV_per_atom": 48, "magnetic_order": "none"}, "notes_on_the_results": {"notes": ["VASP then ran HSE06 on two of the defect's structures and on the perfect cell, with the atoms held. Those are the states that were stable in r²SCAN or might become so, and the hybrid hasn't tested any other charge. The valence-band top is the perfect cell's highest level, moved by r²SCAN's step from its k-point to the true top, and the gap of 1.2 eV is HSE06's by our DFT code.", "As the Fermi level rises through the gap, the defect's charge goes from +1 to 0. (+1/0) is shallow: no deeper state of its electron was found, and a hydrogen-like model with a calculated band mass of 0.28 free-electron masses binds it by roughly 0.039 eV. No negative state was found to be stable in the gap.", "Counting from the valence-band top, the study from r²SCAN's energies, in the same gap, has (+1/0) shallow, about 0.039 eV from the conduction-band bottom by a hydrogen-like model.", "At a charge of +1, it has 1 C at 1.12 Å.", "In HSE06 some of the charge is in a band at a charge of 0, so that state is left out.", "These further numbers aren't settled. A state at a charge of 0 isn't counted, since some of the charge is in a band. If it is counted, then by HSE06's own states, at +1 and 0, (+1/0) lies 0.44 eV inside the conduction band. The energy of so spread an electron depends on the cell. At its one k-point, the perfect crystal's lowest empty level lies 0.82 eV above the conduction-band bottom, and the electron gains up to 0.13 eV by exchange with itself.", "The remaining notes are on the crystal's structure and ground state.", "The crystal lies 48 meV per atom above another structure of this formula, one from OQMD in space group I-42d.", "At its size, the gap in r²SCAN is typically 20 to 40% too narrow, by our tests, and can be under half the real one."]}, "run_times": {"this_property": ["Our DFT code, r²SCAN single point (4 atoms, 150 k-points): 5 s on 4 vCPUs (Intel Xeon).", "Our DFT code, HSE06 single point with band energies (4 atoms, 256 k-points, bands at 1 k-point): 13 s on 16 vCPUs (Intel Xeon).", "Our DFT code, r²SCAN single point with band energies (4 atoms, 432 k-points, bands at 4 k-points): 8 s on 4 vCPUs (Intel Xeon).", "Our DFT code, r²SCAN DFPT Γ-point phonons, permittivity and Born charges with their ground state (4 atoms, 256 k-points, further k-points of its own for the field's response): 20 s on 4 vCPUs (AMD EPYC).", "pydefect, finite-size charge corrections, 12 runs: 2 to 3 s each on 4 vCPUs (AMD EPYC), summing to 32 s.", "Its runs, timed or not, include those on the perfect crystal, and the semilocal search for the defect's structures."]}}